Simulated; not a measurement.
{"pair": "Mg–P", "atomic_numbers": [12, 15], "series": ["Short-range repulsion between Mg and another atom", "Short-range repulsion between P and another atom"], "about": "The energy of two neutral atoms as they're pushed together, over that of the separate atoms in the same method. It sets how an ion scatters and slows in plasma etching, sputtering and implantation. Each value is that of the lowest electronic state found with the nuclei at rest. A real collision can be too fast to stay in that state, and can eject electrons, and in a solid the neighbours change the last few eV.", "method": "All-electron calculations in PySCF, spin-unrestricted, with scalar relativity (spin-free X2C), Gaussian nuclei, density fitting and no spin–orbit coupling. The basis is Dyall's uncontracted all-electron triple-zeta one, to which we added even-tempered diffuse functions, and d and f functions in its gaps. It has no counterpoise correction. Of the functionals, r²SCAN is the main one, and only ωB97M-V has a term for dispersion.", "search": "At each distance r²SCAN searched the spins and the numbers of filled σ, π, δ and φ orbitals, in the like double-zeta basis, with real orbitals and the symmetry C2v. It moved one electron at a time, tried the neighbouring distances' configurations and orbitals, and tried opposite spins on the two atoms. The other methods ranked up to twelve of its configurations within 2 eV of its lowest, in that basis. Its own lowest few and each of theirs were then run in the triple-zeta basis, where each method gives its lowest. They all start from r²SCAN's orbitals, so they can miss a state that it puts higher or lacks, as where Hartree–Fock would part the two spins further, or slide into another of the same symmetry. No solution's stability was tested, so one may be a saddle point, and too high. For each free atom, up to eight within 2 eV were run in every method. A d-block atom was also run from every high-spin filling of its s and d orbitals, and of their hybrids. Under about 100 eV, Hartree–Fock then made a like search of its own for the pair, and gives the lower of its two results. MP2 and CCSD(T) weren't run on that search's states.", "correlated_methods": "CCSD(T) is unrestricted MP2 in the triple-zeta basis, plus the difference between CCSD(T) and MP2 in the double-zeta one, without its highest empty orbitals. For the pair it's the lowest over the configurations that are lowest in r²SCAN, ωB97M-V or MP2. A run with an amplitude over 0.6 has broken down, and isn't counted, for the pair or for an atom. CCSD(T) also needs the same Hartree–Fock determinant in both bases. So under 100 eV it isn't given where a jump in the difference between their MP2 correlation energies suggests otherwise, as at about 0.2% of points. MP2 and CCSD(T) correlate all 27 electrons.", "formulas": "ZBL, Kr–C and Molière aren't calculations of this pair. They're the general screened Coulomb formulas that simulators of sputtering and implantation use, with the last two on Firsov's screening length, as in SDTrimSP's manual (Mutzke et al., report IPP 2019-02).", "numerical_checks": "A sample of 89 pairs was searched again, about twice as widely. Atoms with open d shells are the hardest to search, and there is one such atom in 39 of those pairs, and two in 14. Of the sample's 1845 distances, the second search was over 0.05 eV lower at 5 (at worst by 0.08 eV, for Mg–La at 2.2 Å, or 4% of its energy of 2.11 eV), and the first at 4 (at worst by 0.12 eV, for Br–Zr at 2 Å, or 7.1% of its energy of -1.67 eV). At 24 test geometries of 12 pairs, a much finer grid, exact integrals on the same density, and dropping fewer nearly dependent functions each moved r²SCAN's repulsion by at most 0.004 eV, and at most 0.7%.", "lab_check": "This sort of pair hasn't been checked against measurements, which we have only for pairs of noble gases. Pairs of noble gases missed our check against 26 curves of 14 pairs, which were fitted to the scattering of fast beams between 1954 and 1974, and mostly come from one review (Leonas, Sov. Phys. Usp. 15, 266 (1973)). At the middles of those curves, from 0.4 to 78 eV, r²SCAN's closest approach is off by a mean 5.4% (the mark was 5%, the signed mean is +3.7% and the worst 13%), CCSD(T)'s by 5.4% and the ZBL formula's by 9.7%. In its changes between pairs, of a mean 0.61 Å, r²SCAN is off by 21% (the mark was a third), with the right sign in 219 of the 222 over 0.1 Å.", "doubts": ["Some of these results are doubtful; see the notes after them."], "free_atoms_in_r²SCAN": {"Mg": {"spin": 0, "highest_filled_level_eV": -4.82}, "P": {"spin": 3, "highest_filled_level_eV": -6.68}}, "energies_eV": [{"distance_Å": 0.125, "r²SCAN": 9278.3, "LDA": 9264.5, "PBE0": 9277.4, "ωB97M-V": 9281.0, "Hartree–Fock": 9291.5, "MP2": 9280.7, "CCSD(T)": 9282.5, "ZBL": 8819.4, "Kr–C": 9171.6, "Molière": 8773.9}, {"distance_Å": 0.15, "r²SCAN": 6839.3, "LDA": 6826.0, "PBE0": 6838.4, "ωB97M-V": 6841.7, "Hartree–Fock": 6851.4, "MP2": 6842.2, "CCSD(T)": 6843.4, "ZBL": 6432.6, "Kr–C": 6719.3, "Molière": 6437.1}, {"distance_Å": 0.2, "r²SCAN": 4026.2, "LDA": 4015.6, "PBE0": 4025.4, "ωB97M-V": 4028.1, "Hartree–Fock": 4035.6, "MP2": 4028.5, "CCSD(T)": 4029.3, "ZBL": 3757.8, "Kr–C": 3978.4, "Molière": 3827.0}, {"distance_Å": 0.25, "r²SCAN": 2533.3, "LDA": 2524.5, "PBE0": 2532.4, "ωB97M-V": 2534.5, "Hartree–Fock": 2540.0, "MP2": 2534.3, "CCSD(T)": 2534.8, "ZBL": 2380.8, "Kr–C": 2565.3, "Molière": 2490.8}, {"distance_Å": 0.3, "r²SCAN": 1686.9, "LDA": 1679.3, "PBE0": 1686.0, "ωB97M-V": 1687.7, "Hartree–Fock": 1692.2, "MP2": 1687.3, "CCSD(T)": 1687.6, "ZBL": 1592.2, "Kr–C": 1748.4, "Molière": 1725.2}, {"distance_Å": 0.35, "r²SCAN": 1184.2, "LDA": 1177.7, "PBE0": 1183.4, "ωB97M-V": 1185.2, "Hartree–Fock": 1188.6, "MP2": 1184.9, "CCSD(T)": 1185.1, "ZBL": 1107.9, "Kr–C": 1238.8, "Molière": 1250.0}, {"distance_Å": 0.4, "r²SCAN": 873.6, "LDA": 867.5, "PBE0": 872.8, "ωB97M-V": 874.4, "Hartree–Fock": 877.7, "MP2": 874.3, "CCSD(T)": 874.6, "ZBL": 795.0, "Kr–C": 903.6, "Molière": 936.7}, {"distance_Å": 0.45, "r²SCAN": 674.0, "LDA": 667.9, "PBE0": 673.1, "ωB97M-V": 674.1, "Hartree–Fock": 678.6, "MP2": 674.4, "CCSD(T)": 674.5, "ZBL": 585.0, "Kr–C": 674.2, "Molière": 719.9}, {"distance_Å": 0.5, "r²SCAN": 521.3, "LDA": 516.1, "PBE0": 520.9, "ωB97M-V": 521.6, "Hartree–Fock": 527.4, "MP2": 522.3, "CCSD(T)": 522.5, "ZBL": 439.4, "Kr–C": 512.4, "Molière": 564.3}, {"distance_Å": 0.6, "r²SCAN": 295.0, "LDA": 291.7, "PBE0": 294.8, "ωB97M-V": 295.3, "Hartree–Fock": 298.0, "MP2": 295.1, "CCSD(T)": 295.3, "ZBL": 260.5, "Kr–C": 309.3, "Molière": 361.6}, {"distance_Å": 0.7, "r²SCAN": 173.3, "LDA": 170.9, "PBE0": 173.3, "ωB97M-V": 173.6, "Hartree–Fock": 175.7, "MP2": 173.4, "CCSD(T)": 173.5, "ZBL": 162.5, "Kr–C": 195.7, "Molière": 240.9}, {"distance_Å": 0.8, "r²SCAN": 107.4, "LDA": 105.5, "PBE0": 107.6, "ωB97M-V": 107.8, "Hartree–Fock": 109.6, "MP2": 107.6, "CCSD(T)": 107.7, "ZBL": 105.3, "Kr–C": 128.3, "Molière": 164.7}, {"distance_Å": 0.9, "r²SCAN": 70.01, "LDA": 68.46, "PBE0": 70.22, "ωB97M-V": 70.36, "Hartree–Fock": 72.17, "MP2": 70.32, "CCSD(T)": 70.43, "ZBL": 70.3, "Kr–C": 86.67, "Molière": 114.7}, {"distance_Å": 1.0, "r²SCAN": 47.63, "LDA": 46.27, "PBE0": 47.83, "ωB97M-V": 47.92, "Hartree–Fock": 49.74, "MP2": 47.99, "CCSD(T)": 48.1, "ZBL": 48.03, "Kr–C": 59.92, "Molière": 80.93}, {"distance_Å": 1.1, "r²SCAN": 33.46, "LDA": 32.26, "PBE0": 33.65, "ωB97M-V": 33.69, "Hartree–Fock": 35.54, "MP2": 33.86, "CCSD(T)": 33.96, "ZBL": 33.46, "Kr–C": 42.21, "Molière": 57.74}, {"distance_Å": 1.2, "r²SCAN": 23.96, "LDA": 22.88, "PBE0": 24.13, "ωB97M-V": 24.15, "Hartree–Fock": 26.01, "MP2": 24.38, "CCSD(T)": 24.48, "ZBL": 23.69, "Kr–C": 30.2, "Molière": 41.55}, {"distance_Å": 1.3, "r²SCAN": 17.23, "LDA": 16.25, "PBE0": 17.39, "ωB97M-V": 17.41, "Hartree–Fock": 19.27, "MP2": 17.66, "CCSD(T)": 17.76, "ZBL": 17.02, "Kr–C": 21.88, "Molière": 30.11}, {"distance_Å": 1.4, "r²SCAN": 12.29, "LDA": 11.39, "PBE0": 12.44, "ωB97M-V": 12.47, "Hartree–Fock": 14.31, "MP2": 12.72, "CCSD(T)": 12.81, "ZBL": 12.39, "Kr–C": 16.02, "Molière": 21.95}, {"distance_Å": 1.5, "r²SCAN": 8.629, "LDA": 7.812, "PBE0": 8.771, "ωB97M-V": 8.819, "Hartree–Fock": 10.54, "MP2": 9.049, "CCSD(T)": 9.138, "ZBL": 9.125, "Kr–C": 11.83, "Molière": 16.09}, {"distance_Å": 1.6, "r²SCAN": 5.653, "LDA": 4.812, "PBE0": 5.744, "ωB97M-V": 5.85, "Hartree–Fock": 7.372, "MP2": 6.007, "CCSD(T)": 6.025, "ZBL": 6.794, "Kr–C": 8.791, "Molière": 11.84}, {"distance_Å": 1.8, "r²SCAN": 1.798, "LDA": 1.131, "PBE0": 1.929, "ωB97M-V": 2.055, "Hartree–Fock": 3.401, "MP2": 2.184, "CCSD(T)": 2.195, "ZBL": 3.881, "Kr–C": 4.94, "Molière": 6.491}, {"distance_Å": 2.0, "r²SCAN": 0.031, "LDA": -0.517, "PBE0": 0.192, "ωB97M-V": 0.338, "Hartree–Fock": 1.283, "MP2": 0.855, "CCSD(T)": 0.553, "ZBL": 2.298, "Kr–C": 2.824, "Molière": 3.602}, {"distance_Å": 2.2, "r²SCAN": -0.585, "LDA": -1.059, "PBE0": -0.422, "ωB97M-V": -0.251, "Hartree–Fock": 0.161, "MP2": -0.106, "CCSD(T)": -0.063, "ZBL": 1.403, "Kr–C": 1.635, "Molière": 2.019}], "closest_approach": {"about": "The turning point of a head-on collision with that energy in the centre-of-mass frame, by interpolating each method's energies.", "values": [{"energy_eV": 1, "distance_Å": {"r²SCAN": 1.869, "LDA": 1.811, "PBE0": 1.884, "ωB97M-V": 1.899, "Hartree–Fock": 2.035, "MP2": 1.976, "CCSD(T)": 1.927, "ZBL": 2.344, "Kr–C": 2.383, "Molière": 2.447}, "formulas'_errors_in_%_of_r²SCAN's_distance": {"ZBL": 25.4, "Kr–C": 27.5, "Molière": 30.9}, "of_the_methods_but_Hartree–Fock": {"spread_in_%_of_r²SCAN's_distance": 8.8, "against_ZBL": "all stop the atoms closer together"}}, {"energy_eV": 3, "distance_Å": {"r²SCAN": 1.721, "LDA": 1.68, "PBE0": 1.727, "ωB97M-V": 1.735, "Hartree–Fock": 1.83, "MP2": 1.737, "CCSD(T)": 1.743, "ZBL": 1.897, "Kr–C": 1.978, "Molière": 2.063}, "formulas'_errors_in_%_of_r²SCAN's_distance": {"ZBL": 10.2, "Kr–C": 15.0, "Molière": 19.9}, "of_the_methods_but_Hartree–Fock": {"spread_in_%_of_r²SCAN's_distance": 3.7, "against_ZBL": "all stop the atoms closer together"}}, {"energy_eV": 10, "distance_Å": {"r²SCAN": 1.46, "LDA": 1.436, "PBE0": 1.464, "ωB97M-V": 1.465, "Hartree–Fock": 1.516, "MP2": 1.472, "CCSD(T)": 1.475, "ZBL": 1.47, "Kr–C": 1.556, "Molière": 1.656}, "formulas'_errors_in_%_of_r²SCAN's_distance": {"ZBL": 0.7, "Kr–C": 6.6, "Molière": 13.4}, "of_the_methods_but_Hartree–Fock": {"spread_in_%_of_r²SCAN's_distance": 2.7, "against_ZBL": "they disagree on the sign"}}, {"energy_eV": 30, "distance_Å": {"r²SCAN": 1.132, "LDA": 1.121, "PBE0": 1.134, "ωB97M-V": 1.134, "Hartree–Fock": 1.154, "MP2": 1.136, "CCSD(T)": 1.137, "ZBL": 1.131, "Kr–C": 1.202, "Molière": 1.301}, "formulas'_errors_in_%_of_r²SCAN's_distance": {"ZBL": -0.1, "Kr–C": 6.2, "Molière": 14.9}, "of_the_methods_but_Hartree–Fock": {"spread_in_%_of_r²SCAN's_distance": 1.5, "against_ZBL": "they disagree on the sign"}}, {"energy_eV": 100, "distance_Å": {"r²SCAN": 0.816, "LDA": 0.812, "PBE0": 0.816, "ωB97M-V": 0.817, "Hartree–Fock": 0.821, "MP2": 0.816, "CCSD(T)": 0.817, "ZBL": 0.812, "Kr–C": 0.863, "Molière": 0.939}, "formulas'_errors_in_%_of_r²SCAN's_distance": {"ZBL": -0.4, "Kr–C": 5.7, "Molière": 15.1}, "of_the_methods_but_Hartree–Fock": {"spread_in_%_of_r²SCAN's_distance": 0.6, "against_ZBL": "they disagree on the sign"}}, {"energy_eV": 300, "distance_Å": {"r²SCAN": 0.597, "LDA": 0.595, "PBE0": 0.597, "ωB97M-V": 0.597, "Hartree–Fock": 0.599, "MP2": 0.597, "CCSD(T)": 0.597, "ZBL": 0.572, "Kr–C": 0.606, "Molière": 0.645}, "formulas'_errors_in_%_of_r²SCAN's_distance": {"ZBL": -4.2, "Kr–C": 1.6, "Molière": 8.1}, "of_the_methods_but_Hartree–Fock": {"spread_in_%_of_r²SCAN's_distance": 0.4, "against_ZBL": "all stop the atoms farther apart"}}, {"energy_eV": 1000, "distance_Å": {"r²SCAN": 0.3768, "LDA": 0.3758, "PBE0": 0.3767, "ωB97M-V": 0.377, "Hartree–Fock": 0.3775, "MP2": 0.3769, "CCSD(T)": 0.377, "ZBL": 0.365, "Kr–C": 0.3835, "Molière": 0.3882}, "formulas'_errors_in_%_of_r²SCAN's_distance": {"ZBL": -3.1, "Kr–C": 1.8, "Molière": 3.0}, "of_the_methods_but_Hartree–Fock": {"spread_in_%_of_r²SCAN's_distance": 0.3, "against_ZBL": "all stop the atoms farther apart"}}, {"energy_eV": 3000, "distance_Å": {"r²SCAN": 0.231, "LDA": 0.2306, "PBE0": 0.2309, "ωB97M-V": 0.231, "Hartree–Fock": 0.2312, "MP2": 0.231, "CCSD(T)": 0.231, "ZBL": 0.2238, "Kr–C": 0.2313, "Molière": 0.2273}, "formulas'_errors_in_%_of_r²SCAN's_distance": {"ZBL": -3.1, "Kr–C": 0.1, "Molière": -1.6}, "of_the_methods_but_Hartree–Fock": {"spread_in_%_of_r²SCAN's_distance": 0.2, "against_ZBL": "all stop the atoms farther apart"}}]}, "momentum_transfer_cross_section": {"about": "The classical scattering integral of 1 − cos θ over the impact area, at that energy in the centre-of-mass frame, by our own quadrature. A calculated curve counts only where it's positive, so the pair's attraction is left out. The nuclear stopping is the energy that the moving atom loses to one at rest, integrated over the impact area, and so is that area times half its loss in a head-on collision. It's for the elements' mean masses, and leaves out electronic stopping.", "values": [{"energy_eV": 100, "area_Å²": {"r²SCAN": 2.6, "LDA": 2.57, "PBE0": 2.61, "ωB97M-V": 2.61, "Hartree–Fock": 2.65, "MP2": 2.61, "CCSD(T)": 2.61, "ZBL": 2.57, "Kr–C": 2.91, "Molière": 3.45}, "formulas'_errors_in_%_of_r²SCAN's_area": {"ZBL": -1.1, "Kr–C": 11.8, "Molière": 32.7}, "nuclear_stopping": {"Mg on P": {"energy_in_the_laboratory_eV": 178, "eV_Å²": {"r²SCAN": 229.0, "ZBL": 226.0}}, "P on Mg": {"energy_in_the_laboratory_eV": 227, "eV_Å²": {"r²SCAN": 292.0, "ZBL": 288.0}}}}, {"energy_eV": 300, "area_Å²": {"r²SCAN": 1.4, "LDA": 1.39, "PBE0": 1.4, "ωB97M-V": 1.4, "Hartree–Fock": 1.41, "MP2": 1.4, "CCSD(T)": 1.4, "ZBL": 1.33, "Kr–C": 1.5, "Molière": 1.75}, "formulas'_errors_in_%_of_r²SCAN's_area": {"ZBL": -4.8, "Kr–C": 7.4, "Molière": 25.0}, "nuclear_stopping": {"Mg on P": {"energy_in_the_laboratory_eV": 535, "eV_Å²": {"r²SCAN": 369.0, "ZBL": 351.0}}, "P on Mg": {"energy_in_the_laboratory_eV": 682, "eV_Å²": {"r²SCAN": 470.0, "ZBL": 448.0}}}}, {"energy_eV": 1000, "area_Å²": {"r²SCAN": 0.637, "LDA": 0.633, "PBE0": 0.636, "ωB97M-V": 0.637, "Hartree–Fock": 0.64, "MP2": 0.637, "CCSD(T)": 0.637, "ZBL": 0.576, "Kr–C": 0.642, "Molière": 0.691}, "formulas'_errors_in_%_of_r²SCAN's_area": {"ZBL": -9.6, "Kr–C": 0.9, "Molière": 8.6}, "nuclear_stopping": {"Mg on P": {"energy_in_the_laboratory_eV": 1785, "eV_Å²": {"r²SCAN": 560.0, "ZBL": 506.0}}, "P on Mg": {"energy_in_the_laboratory_eV": 2274, "eV_Å²": {"r²SCAN": 714.0, "ZBL": 645.0}}}}, {"energy_eV": 3000, "area_Å²": {"r²SCAN": 0.25, "LDA": 0.249, "PBE0": 0.25, "ωB97M-V": 0.251, "Hartree–Fock": 0.251, "MP2": 0.25, "CCSD(T)": 0.251, "ZBL": 0.235, "Kr–C": 0.256, "Molière": 0.255}, "formulas'_errors_in_%_of_r²SCAN's_area": {"ZBL": -6.2, "Kr–C": 2.1, "Molière": 1.7}, "nuclear_stopping": {"Mg on P": {"energy_in_the_laboratory_eV": 5354, "eV_Å²": {"r²SCAN": 661.0, "ZBL": 620.0}}, "P on Mg": {"energy_in_the_laboratory_eV": 6823, "eV_Å²": {"r²SCAN": 842.0, "ZBL": 790.0}}}}]}, "electronic_states": {"about": "In r²SCAN. The screening is the energy as a share of the bare nuclei's repulsion. The spin is the excess of electrons with one spin over those with the other, or 2S. Where S² is well over S(S + 1), the determinant mixes several spin states, and its spin needn't be the true ground state's. Other methods' spins are given where their lowest configuration's differs. A dipole is positive if the second atom's end is. The next configuration's energy is over the lowest's, and is given only where one that was run lies within 1 eV. It has to differ in its numbers of σ, π, δ or φ electrons, or of doubly filled orbitals.", "values": [{"distance_Å": 0.125, "screening": 0.447, "electrons": "13 σ, 12 π, 2 δ", "spin": 3, "S²": 3.75, "highest_filled_level_eV": -1.91, "dipole_D": 1.55, "spin_in_other_methods": {"Hartree–Fock": 1}, "next_configuration_eV": 0.69, "starts_tried": 13}, {"distance_Å": 0.15, "screening": 0.396, "electrons": "13 σ, 12 π, 2 δ", "spin": 3, "S²": 3.75, "highest_filled_level_eV": -1.81, "dipole_D": 1.27, "spin_in_other_methods": {"PBE0": 1, "ωB97M-V": 1, "Hartree–Fock": 1, "MP2": 1, "CCSD(T)": 1}, "next_configuration_eV": 0.02, "starts_tried": 14}, {"distance_Å": 0.2, "screening": 0.311, "electrons": "14 σ, 12 π, 1 δ", "spin": 1, "S²": 0.75, "highest_filled_level_eV": -4.42, "dipole_D": 2.29, "next_configuration_eV": 0.39, "starts_tried": 12}, {"distance_Å": 0.25, "screening": 0.244, "electrons": "14 σ, 12 π, 1 δ", "spin": 1, "S²": 0.75, "highest_filled_level_eV": -4.91, "dipole_D": 2.37, "next_configuration_eV": 0.42, "starts_tried": 12}, {"distance_Å": 0.3, "screening": 0.195, "electrons": "14 σ, 12 π, 1 δ", "spin": 1, "S²": 0.8, "highest_filled_level_eV": -5.31, "dipole_D": 2.09, "next_configuration_eV": 0.56, "starts_tried": 16}, {"distance_Å": 0.35, "screening": 0.16, "electrons": "14 σ, 12 π, 1 δ", "spin": 1, "S²": 1.48, "highest_filled_level_eV": -5.23, "dipole_D": 0.37, "next_configuration_eV": 0.23, "starts_tried": 20}, {"distance_Å": 0.4, "screening": 0.135, "electrons": "14 σ, 12 π, 1 δ", "spin": 1, "S²": 1.63, "highest_filled_level_eV": -4.65, "dipole_D": -0.07, "spin_in_other_methods": {"LDA": 3}, "next_configuration_eV": 0.86, "starts_tried": 20}, {"distance_Å": 0.45, "screening": 0.117, "electrons": "15 σ, 12 π", "spin": 1, "S²": 0.76, "highest_filled_level_eV": -5.7, "dipole_D": 0.5, "spin_in_other_methods": {"Hartree–Fock": 3}, "next_configuration_eV": 0.29, "starts_tried": 12}, {"distance_Å": 0.5, "screening": 0.101, "electrons": "15 σ, 12 π", "spin": 1, "S²": 0.75, "highest_filled_level_eV": -5.49, "dipole_D": -1.64, "starts_tried": 8}, {"distance_Å": 0.6, "screening": 0.0683, "electrons": "15 σ, 12 π", "spin": 1, "S²": 0.76, "highest_filled_level_eV": -6.08, "dipole_D": -1.46, "starts_tried": 7}, {"distance_Å": 0.7, "screening": 0.0468, "electrons": "15 σ, 12 π", "spin": 1, "S²": 0.76, "highest_filled_level_eV": -6.31, "dipole_D": -1.72, "starts_tried": 6}, {"distance_Å": 0.8, "screening": 0.0331, "electrons": "15 σ, 12 π", "spin": 1, "S²": 0.76, "highest_filled_level_eV": -6.28, "dipole_D": -1.9, "starts_tried": 6}, {"distance_Å": 0.9, "screening": 0.0243, "electrons": "15 σ, 12 π", "spin": 1, "S²": 0.76, "highest_filled_level_eV": -6.15, "dipole_D": -1.99, "starts_tried": 6}, {"distance_Å": 1.0, "screening": 0.0184, "electrons": "15 σ, 12 π", "spin": 1, "S²": 0.76, "highest_filled_level_eV": -6.01, "dipole_D": -2.06, "starts_tried": 6}, {"distance_Å": 1.1, "screening": 0.0142, "electrons": "15 σ, 12 π", "spin": 1, "S²": 0.76, "highest_filled_level_eV": -5.92, "dipole_D": -2.2, "starts_tried": 6}, {"distance_Å": 1.2, "screening": 0.0111, "electrons": "15 σ, 12 π", "spin": 1, "S²": 0.76, "highest_filled_level_eV": -5.91, "dipole_D": -2.49, "starts_tried": 6}, {"distance_Å": 1.3, "screening": 0.00864, "electrons": "15 σ, 12 π", "spin": 1, "S²": 0.76, "highest_filled_level_eV": -5.88, "dipole_D": -2.97, "starts_tried": 8}, {"distance_Å": 1.4, "screening": 0.00664, "electrons": "15 σ, 12 π", "spin": 1, "S²": 0.76, "highest_filled_level_eV": -5.54, "dipole_D": -3.6, "next_configuration_eV": 0.61, "starts_tried": 8}, {"distance_Å": 1.5, "screening": 0.00499, "electrons": "15 σ, 12 π", "spin": 1, "S²": 0.76, "highest_filled_level_eV": -5.22, "dipole_D": -4.29, "next_configuration_eV": 0.13, "starts_tried": 11}, {"distance_Å": 1.6, "screening": 0.00349, "electrons": "16 σ, 11 π", "spin": 1, "S²": 0.83, "highest_filled_level_eV": -5.29, "dipole_D": -3.71, "next_configuration_eV": 0.31, "starts_tried": 12}, {"distance_Å": 1.8, "screening": 0.00125, "electrons": "16 σ, 11 π", "spin": 1, "S²": 0.84, "highest_filled_level_eV": -4.78, "dipole_D": -4.57, "starts_tried": 12}, {"distance_Å": 2.0, "screening": 2.42e-05, "electrons": "16 σ, 11 π", "spin": 1, "S²": 0.88, "highest_filled_level_eV": -4.46, "dipole_D": -5.03, "spin_in_other_methods": {"Hartree–Fock": 3}, "next_configuration_eV": 0.51, "starts_tried": 13}, {"distance_Å": 2.2, "screening": -0.000496, "electrons": "16 σ, 11 π", "spin": 1, "S²": 0.95, "highest_filled_level_eV": -4.24, "dipole_D": -5.25, "spin_in_other_methods": {"PBE0": 3, "Hartree–Fock": 3, "MP2": 3}, "next_configuration_eV": 0.05, "starts_tried": 14}]}, "convergence_with_the_basis": [{"distance_Å": 0.25, "r²SCAN_eV": {"double_zeta": 2553.8, "triple_zeta": 2533.3, "quadruple_zeta": 2532.0}, "triple_over_quadruple_in_%": 0.0}, {"distance_Å": 0.6, "r²SCAN_eV": {"double_zeta": 296.5, "triple_zeta": 295.0, "quadruple_zeta": 294.9}, "triple_over_quadruple_in_%": 0.0}, {"distance_Å": 1.1, "r²SCAN_eV": {"double_zeta": 33.77, "triple_zeta": 33.46, "quadruple_zeta": 33.44}, "triple_over_quadruple_in_%": 0.1}, {"distance_Å": 1.8, "r²SCAN_eV": {"double_zeta": 1.837, "triple_zeta": 1.798, "quadruple_zeta": 1.789}, "triple_over_quadruple_in_%": 0.5}], "against_VASP": {"about": "How close VASP's PAW files can come. These are other runs than those above: r²SCAN without spin and with Fermi smearing of 0.3 eV, for the pair and its atoms, so that both codes treat spin and occupations alike. The values are free energies. VASP had its PBE-made files, a cubic box of 11 Å and the stated cutoff. Its error is against PySCF with all electrons, and includes those of its frozen cores, its overlapping spheres, its cutoff and its box, and that of PySCF's basis. The box's reached 3.5% in tests with Cs, at 3 eV. VASP's error is given as a percentage only where the all-electron repulsion is over 3 eV. A null is a run that didn't converge or finish, as VASP's may not where its spheres overlap far.", "values": [{"distance_Å": 0.7, "all_electrons_eV": 172.2, "VASP_eV": {"Mg and P at 400 eV": 92.44, "Mg_pv and P at 500 eV": 120.8, "Mg_sv_GW and P_h at 900 eV": 118.8}, "error_in_%": {"Mg and P at 400 eV": -46.3, "Mg_pv and P at 500 eV": -29.8, "Mg_sv_GW and P_h at 900 eV": -31.0}}, {"distance_Å": 0.8, "all_electrons_eV": 106.3, "VASP_eV": {"Mg and P at 400 eV": 70.17, "Mg_pv and P at 500 eV": 79.71, "Mg_sv_GW and P_h at 900 eV": 84.61}, "error_in_%": {"Mg and P at 400 eV": -34.0, "Mg_pv and P at 500 eV": -25.0, "Mg_sv_GW and P_h at 900 eV": -20.4}}, {"distance_Å": 0.9, "all_electrons_eV": 68.92, "VASP_eV": {"Mg and P at 400 eV": 53.74, "Mg_pv and P at 500 eV": 55.63, "Mg_sv_GW and P_h at 900 eV": 61.77}, "error_in_%": {"Mg and P at 400 eV": -22.0, "Mg_pv and P at 500 eV": -19.3, "Mg_sv_GW and P_h at 900 eV": -10.4}}, {"distance_Å": 1.0, "all_electrons_eV": 46.52, "VASP_eV": {"Mg and P at 400 eV": 41.12, "Mg_pv and P at 500 eV": 40.66, "Mg_sv_GW and P_h at 900 eV": 44.9}, "error_in_%": {"Mg and P at 400 eV": -11.6, "Mg_pv and P at 500 eV": -12.6, "Mg_sv_GW and P_h at 900 eV": -3.5}}, {"distance_Å": 1.1, "all_electrons_eV": 32.33, "VASP_eV": {"Mg and P at 400 eV": 31.01, "Mg_pv and P at 500 eV": 30.37, "Mg_sv_GW and P_h at 900 eV": 32.27}, "error_in_%": {"Mg and P at 400 eV": -4.1, "Mg_pv and P at 500 eV": -6.1, "Mg_sv_GW and P_h at 900 eV": -0.2}}, {"distance_Å": 1.2, "all_electrons_eV": 22.8, "VASP_eV": {"Mg and P at 400 eV": 22.86, "Mg_pv and P at 500 eV": 22.55, "Mg_sv_GW and P_h at 900 eV": 22.93}, "error_in_%": {"Mg and P at 400 eV": 0.3, "Mg_pv and P at 500 eV": -1.1, "Mg_sv_GW and P_h at 900 eV": 0.6}}, {"distance_Å": 1.3, "all_electrons_eV": 16.02, "VASP_eV": {"Mg and P at 400 eV": 16.36, "Mg_pv and P at 500 eV": 16.26, "Mg_sv_GW and P_h at 900 eV": 16.09}, "error_in_%": {"Mg and P at 400 eV": 2.1, "Mg_pv and P at 500 eV": 1.5, "Mg_sv_GW and P_h at 900 eV": 0.5}}, {"distance_Å": 1.4, "all_electrons_eV": 10.98, "VASP_eV": {"Mg and P at 400 eV": 11.25, "Mg_pv and P at 500 eV": 11.19, "Mg_sv_GW and P_h at 900 eV": 11.01}, "error_in_%": {"Mg and P at 400 eV": 2.5, "Mg_pv and P at 500 eV": 2.0, "Mg_sv_GW and P_h at 900 eV": 0.3}}, {"distance_Å": 1.5, "all_electrons_eV": 7.122, "VASP_eV": {"Mg and P at 400 eV": 7.278, "Mg_pv and P at 500 eV": 7.227, "Mg_sv_GW and P_h at 900 eV": 7.134}, "error_in_%": {"Mg and P at 400 eV": 2.2, "Mg_pv and P at 500 eV": 1.5, "Mg_sv_GW and P_h at 900 eV": 0.2}}, {"distance_Å": 1.6, "all_electrons_eV": 4.173, "VASP_eV": {"Mg and P at 400 eV": 4.25, "Mg_pv and P at 500 eV": 4.21, "Mg_sv_GW and P_h at 900 eV": 4.178}, "error_in_%": {"Mg and P at 400 eV": 1.8, "Mg_pv and P at 500 eV": 0.9, "Mg_sv_GW and P_h at 900 eV": 0.1}}, {"distance_Å": 1.8, "all_electrons_eV": 0.407, "VASP_eV": {"Mg and P at 400 eV": 0.416, "Mg_pv and P at 500 eV": 0.415, "Mg_sv_GW and P_h at 900 eV": 0.408}}]}, "notes_on_the_results": {"doubts": ["At 2, 2.2 Å a coupled-cluster amplitude is over 0.25, so one determinant describes the pair poorly, and MP2 and CCSD(T) are less sure there."]}, "run_times": ["a free atom's levels in PySCF, in r²SCAN and then Hartree–Fock, to choose its frozen core, 2 runs (1 atoms): 2 to 3 s each on 16 vCPUs (AMD EPYC).", "all-electron runs of a free atom in PySCF: a search of its configurations in r²SCAN, and then LDA, PBE0, ωB97M-V, Hartree–Fock, MP2 and CCSD(T), 2 runs (1 atoms): 8 to 51 s each on 16 vCPUs (AMD EPYC).", "all-electron runs of the pair at each distance in PySCF: a search of its configurations in r²SCAN, and then LDA, PBE0, ωB97M-V, Hartree–Fock, MP2 and CCSD(T) (2 atoms): 1,194 s on 16 vCPUs (AMD EPYC).", "a search of the pair's configurations, in all-electron Hartree–Fock in PySCF (2 atoms): 83 s on 16 vCPUs (AMD EPYC).", "all-electron r²SCAN single points without spin in PySCF, of the pair and its atoms (2 atoms): 27 s on 16 vCPUs (AMD EPYC)."]}